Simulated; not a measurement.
{"formula": "K2LiNbO4", "space_group": "C2/m", "property": "spin–orbit splittings at the band edges", "method": {"name": "r²SCAN with spin–orbit coupling", "program": "dft", "known_error": "In our tests on 11 semiconductors with no atom heavier than tellurium, r²SCAN's split-off energies were typically 5% under the measured ones (in Carrier and Wei, arXiv:cond-mat/0403409), while its gaps are usually too narrow, and its spin splittings have had only one test against measurement (Sakano et al., arXiv:1205.3005)."}, "notes": ["The bands, and so the gap, were made self-consistent with spin–orbit coupling, with no atom moved.", "The crystal has an inversion, which with time reversal keeps every level twofold, so no band's spins are split.", "The remaining notes are on the crystal's structure and ground state.", "In a wide-gap oxide of Ti, V, Nb, Ta, Mo or W, the gap in r²SCAN is typically 0 to 15% below the measured edge of absorption, by our tests."], "caution": "The crystal's structure or ground state is in some doubt; see the notes after the results.", "structure": {"cell": {"a": 8.389, "b": 7.797, "c": 8.239, "beta": 89.21}, "sites": [["K", "4g", 0, 0.2233, 0], ["K", "4i", 0.2629, 0, 0.28], ["Li", "4h", 0, 0.1756, 0.5], ["Nb", "4i", 0.3125, 0, 0.7242], ["O", "4i", 0.1489, 0, 0.577], ["O", "4i", 0.2459, 0, 0.9417], ["O", "8j", 0.0606, 0.308, 0.3057]], "relaxed_in": "r²SCAN", "starting_structure": "a calculated one from the Open Quantum Materials Database"}, "values": {"r²SCAN_gap_without_the_coupling_eV": 4.84, "r²SCAN_gap_with_the_coupling_eV": 4.84, "valence_top_at": "Γ", "conduction_bottom_at": "Γ", "valence_spin_splitting_meV": 0, "valence_spin_splitting_coefficient_α_eV_Å": 0, "conduction_spin_splitting_meV": 0, "conduction_spin_splitting_coefficient_α_eV_Å": 0}, "ground_state": {"method": "r²SCAN", "program": "dft", "energy_above_hull_meV_per_atom": 7, "magnetic_order": "none"}, "notes_on_the_results": {"notes": ["Without the coupling, neither edge is a threefold level that lies clear of the other bands, so no split-off energy is given.", "The remaining notes are on the crystal's structure and ground state.", "The crystal's relaxation moved far from the starting structure."]}, "run_times": {"this_property": ["r²SCAN+SOC single point with band energies (16 atoms, 32 k-points, with a search for the band edges over many further k-points): 14 s on 16 vCPUs (Intel Xeon)."]}}